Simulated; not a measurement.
{"series": "Core levels after adsorption of MgCp2 on hydroxylated SiO₂", "what_changes": "its form and face", "about": "These values are gathered from the members' own records, and the series may have further members that aren't given here. A pair of members is compared in the methods that have both. The methods disagree on it if two put it in opposite orders, each by more than any stated margin, and it's otherwise too close to tell if one is within that margin. Signs are counted likewise. A percentage is null where the mean size is within the margin. Agreement between methods doesn't show that they're right.", "quantities": [{"quantity": "Mg 2p3/2 binding energy from the clean face's vacuum level, in eV", "methods_and_checks": ["Plane-wave PAW DFT in VASP 6.6.1, as the difference of total energies with and without a core hole, corrected on a surface for the hole's periodic images. Each functional takes the same structure, which r²SCAN+rVV10 in our DFT code relaxed, mostly from a learned potential's proposal. Each element's binding energies are tied to one measured line, so the functionals' agreement on their size shows little, and it's their changes between members that test them. The runs have a frozen core, and on our test molecules r²SCAN's 2p shifts of Al, Si, P and S were on average 6 to 7% larger than all-electron PySCF's, by up to 0.6 eV, and some metals' were off by as large a share or more. A small shift whose initial- and final-state parts nearly cancel can be off by a larger one. A member with unlike atoms of an element gives the sort that its note names. Unless the quantity names an element, that atom can be of another element from one member to the next, as the one that binds comes first. Outside metals each face has its own zero, its vacuum level, so a change of binding energy between faces includes that of their potentials, and spectra wouldn't show it as it stands. Members can differ in their site and coverage, and their own records have the known errors."], "members": [{"member": "α-cristobalite SiO₂(101) with 4.9 single silanols per nm²", "note": "2p3/2 of Mg in MgCp2, bonded to 7 C, and to O of the surface; its own record has a doubt; its sort is unchecked against measurements", "r²SCAN": 56.4, "HSE06": 56.45, "PBEsol": 56.21}, {"member": "amorphous SiO₂ with 4.1 OH per nm²", "note": "2p3/2 of Mg in MgCp2, bonded to 6 C, and to 2 O of the surface; its own record has a doubt; its sort is unchecked against measurements", "r²SCAN": 56.26, "HSE06": 56.32, "PBEsol": 56.02}], "agreement": {"margin": 0.1, "all methods": {"on_each_member's_sign": {"agree": 2, "disagree": 0}, "on_each_pair's_order": {"agree": 1, "disagree": 0}}, "HSE06 against r²SCAN": {"on_each_member's_sign": {"agree": 2, "disagree": 0}, "on_each_pair's_order": {"agree": 1, "disagree": 0}, "mean_difference": 0.055, "mean_absolute_difference_as_percent_of_the_mean_size": 0.1, "mean_absolute_difference_in_changes_between_members_as_percent_of_their_mean_size": 7.1}, "PBEsol against r²SCAN": {"on_each_member's_sign": {"agree": 2, "disagree": 0}, "on_each_pair's_order": {"agree": 1, "disagree": 0}, "mean_difference": -0.215, "mean_absolute_difference_as_percent_of_the_mean_size": 0.4, "mean_absolute_difference_in_changes_between_members_as_percent_of_their_mean_size": 35.7}}}, {"quantity": "shift from free MgCp2's Mg bonded to 10 C, in eV", "methods_and_checks": ["Plane-wave PAW DFT in VASP 6.6.1, as the difference of total energies with and without a core hole, corrected on a surface for the hole's periodic images. Each functional takes the same structure, which r²SCAN+rVV10 in our DFT code relaxed, mostly from a learned potential's proposal. Each element's binding energies are tied to one measured line, so the functionals' agreement on their size shows little, and it's their changes between members that test them. The runs have a frozen core, and on our test molecules r²SCAN's 2p shifts of Al, Si, P and S were on average 6 to 7% larger than all-electron PySCF's, by up to 0.6 eV, and some metals' were off by as large a share or more. A small shift whose initial- and final-state parts nearly cancel can be off by a larger one. A member with unlike atoms of an element gives the sort that its note names. Unless the quantity names an element, that atom can be of another element from one member to the next, as the one that binds comes first. Outside metals each face has its own zero, its vacuum level, so a change of binding energy between faces includes that of their potentials, and spectra wouldn't show it as it stands. Members can differ in their site and coverage, and their own records have the known errors."], "members": [{"member": "α-cristobalite SiO₂(101) with 4.9 single silanols per nm²", "note": "2p3/2 of Mg in MgCp2, bonded to 7 C, and to O of the surface; counted from free MgCp2's Mg bonded to 10 C; its own record has a doubt; its sort is unchecked against measurements", "r²SCAN": -0.26, "HSE06": -0.21, "PBEsol": -0.29}, {"member": "amorphous SiO₂ with 4.1 OH per nm²", "note": "2p3/2 of Mg in MgCp2, bonded to 6 C, and to 2 O of the surface; counted from free MgCp2's Mg bonded to 10 C; its own record has a doubt; its sort is unchecked against measurements", "r²SCAN": -0.4, "HSE06": -0.35, "PBEsol": -0.48}], "agreement": {"margin": 0.1, "all methods": {"on_each_member's_sign": {"agree": 2, "disagree": 0}, "on_each_pair's_order": {"agree": 1, "disagree": 0}}, "HSE06 against r²SCAN": {"on_each_member's_sign": {"agree": 2, "disagree": 0}, "on_each_pair's_order": {"agree": 1, "disagree": 0}, "mean_difference": 0.05, "mean_absolute_difference_as_percent_of_the_mean_size": 15.2, "mean_absolute_difference_in_changes_between_members_as_percent_of_their_mean_size": 0.0}, "PBEsol against r²SCAN": {"on_each_member's_sign": {"agree": 2, "disagree": 0}, "on_each_pair's_order": {"agree": 1, "disagree": 0}, "mean_difference": -0.055, "mean_absolute_difference_as_percent_of_the_mean_size": 16.7, "mean_absolute_difference_in_changes_between_members_as_percent_of_their_mean_size": 35.7}}}, {"quantity": "C 1s binding energy from the clean face's vacuum level, in eV", "methods_and_checks": ["Plane-wave PAW DFT in VASP 6.6.1, as the difference of total energies with and without a core hole, corrected on a surface for the hole's periodic images. Each functional takes the same structure, which r²SCAN+rVV10 in our DFT code relaxed, mostly from a learned potential's proposal. Each element's binding energies are tied to one measured line, so the functionals' agreement on their size shows little, and it's their changes between members that test them. The runs have a frozen core, and on our test molecules r²SCAN's 2p shifts of Al, Si, P and S were on average 6 to 7% larger than all-electron PySCF's, by up to 0.6 eV, and some metals' were off by as large a share or more. A small shift whose initial- and final-state parts nearly cancel can be off by a larger one. A member with unlike atoms of an element gives the sort that its note names. Unless the quantity names an element, that atom can be of another element from one member to the next, as the one that binds comes first. Outside metals each face has its own zero, its vacuum level, so a change of binding energy between faces includes that of their potentials, and spectra wouldn't show it as it stands. Members can differ in their site and coverage, and their own records have the known errors."], "members": [{"member": "α-cristobalite SiO₂(101) with 4.9 single silanols per nm²", "note": "1s of C in MgCp2, bonded to H, 2 C and Mg; its own record has a doubt; its sort is unchecked against measurements", "r²SCAN": 289.49, "HSE06": 289.52, "PBEsol": 289.55}, {"member": "amorphous SiO₂ with 4.1 OH per nm²", "note": "1s of C in MgCp2, bonded to H, 2 C and Mg; its own record has a doubt; its sort is unchecked against measurements", "r²SCAN": 289.19, "HSE06": 289.22, "PBEsol": 289.24}], "agreement": {"margin": 0.1, "all methods": {"on_each_member's_sign": {"agree": 2, "disagree": 0}, "on_each_pair's_order": {"agree": 1, "disagree": 0}}, "HSE06 against r²SCAN": {"on_each_member's_sign": {"agree": 2, "disagree": 0}, "on_each_pair's_order": {"agree": 1, "disagree": 0}, "mean_difference": 0.03, "mean_absolute_difference_as_percent_of_the_mean_size": 0.0, "mean_absolute_difference_in_changes_between_members_as_percent_of_their_mean_size": 0.0}, "PBEsol against r²SCAN": {"on_each_member's_sign": {"agree": 2, "disagree": 0}, "on_each_pair's_order": {"agree": 1, "disagree": 0}, "mean_difference": 0.055, "mean_absolute_difference_as_percent_of_the_mean_size": 0.0, "mean_absolute_difference_in_changes_between_members_as_percent_of_their_mean_size": 3.3}}}, {"quantity": "shift from free MgCp2's C bonded to H, 2 C and Mg, in eV", "methods_and_checks": ["Plane-wave PAW DFT in VASP 6.6.1, as the difference of total energies with and without a core hole, corrected on a surface for the hole's periodic images. Each functional takes the same structure, which r²SCAN+rVV10 in our DFT code relaxed, mostly from a learned potential's proposal. Each element's binding energies are tied to one measured line, so the functionals' agreement on their size shows little, and it's their changes between members that test them. The runs have a frozen core, and on our test molecules r²SCAN's 2p shifts of Al, Si, P and S were on average 6 to 7% larger than all-electron PySCF's, by up to 0.6 eV, and some metals' were off by as large a share or more. A small shift whose initial- and final-state parts nearly cancel can be off by a larger one. A member with unlike atoms of an element gives the sort that its note names. Unless the quantity names an element, that atom can be of another element from one member to the next, as the one that binds comes first. Outside metals each face has its own zero, its vacuum level, so a change of binding energy between faces includes that of their potentials, and spectra wouldn't show it as it stands. Members can differ in their site and coverage, and their own records have the known errors."], "members": [{"member": "α-cristobalite SiO₂(101) with 4.9 single silanols per nm²", "note": "1s of C in MgCp2, bonded to H, 2 C and Mg; counted from free MgCp2's C bonded to H, 2 C and Mg; its own record has a doubt; its sort is unchecked against measurements", "r²SCAN": -0.48, "HSE06": -0.49, "PBEsol": -0.53}, {"member": "amorphous SiO₂ with 4.1 OH per nm²", "note": "1s of C in MgCp2, bonded to H, 2 C and Mg; counted from free MgCp2's C bonded to H, 2 C and Mg; its own record has a doubt; its sort is unchecked against measurements", "r²SCAN": -0.78, "HSE06": -0.79, "PBEsol": -0.84}], "agreement": {"margin": 0.1, "all methods": {"on_each_member's_sign": {"agree": 2, "disagree": 0}, "on_each_pair's_order": {"agree": 1, "disagree": 0}}, "HSE06 against r²SCAN": {"on_each_member's_sign": {"agree": 2, "disagree": 0}, "on_each_pair's_order": {"agree": 1, "disagree": 0}, "mean_difference": -0.01, "mean_absolute_difference_as_percent_of_the_mean_size": 1.6, "mean_absolute_difference_in_changes_between_members_as_percent_of_their_mean_size": 0.0}, "PBEsol against r²SCAN": {"on_each_member's_sign": {"agree": 2, "disagree": 0}, "on_each_pair's_order": {"agree": 1, "disagree": 0}, "mean_difference": -0.055, "mean_absolute_difference_as_percent_of_the_mean_size": 8.7, "mean_absolute_difference_in_changes_between_members_as_percent_of_their_mean_size": 3.3}}}, {"quantity": "shift from the substrate's own line, of a surface atom that the species has changed, in eV", "methods_and_checks": ["Plane-wave PAW DFT in VASP 6.6.1, as the difference of total energies with and without a core hole, corrected on a surface for the hole's periodic images. Each functional takes the same structure, which r²SCAN+rVV10 in our DFT code relaxed, mostly from a learned potential's proposal. Each element's binding energies are tied to one measured line, so the functionals' agreement on their size shows little, and it's their changes between members that test them. The runs have a frozen core, and on our test molecules r²SCAN's 2p shifts of Al, Si, P and S were on average 6 to 7% larger than all-electron PySCF's, by up to 0.6 eV, and some metals' were off by as large a share or more. A small shift whose initial- and final-state parts nearly cancel can be off by a larger one. A member with unlike atoms of an element gives the sort that its note names. Unless the quantity names an element, that atom can be of another element from one member to the next, as the one that binds comes first. Outside metals each face has its own zero, its vacuum level, so a change of binding energy between faces includes that of their potentials, and spectra wouldn't show it as it stands. Members can differ in their site and coverage, and their own records have the known errors."], "members": [{"member": "α-cristobalite SiO₂(101) with 4.9 single silanols per nm²", "note": "1s of surface O bonded to H and Si, and to Mg of the species; its own record has a doubt; its sort is unchecked against measurements", "r²SCAN": 0.88, "HSE06": 0.87, "PBEsol": 0.84}, {"member": "amorphous SiO₂ with 4.1 OH per nm²", "note": "1s of surface O bonded to H and Si, and to Mg of the species; its own record has a doubt; its sort is unchecked against measurements", "r²SCAN": 0.17, "HSE06": 0.18, "PBEsol": 0.15}], "agreement": {"margin": 0.1, "all methods": {"on_each_member's_sign": {"agree": 2, "disagree": 0}, "on_each_pair's_order": {"agree": 1, "disagree": 0}}, "HSE06 against r²SCAN": {"on_each_member's_sign": {"agree": 2, "disagree": 0}, "on_each_pair's_order": {"agree": 1, "disagree": 0}, "mean_difference": 0.0, "mean_absolute_difference_as_percent_of_the_mean_size": 1.9, "mean_absolute_difference_in_changes_between_members_as_percent_of_their_mean_size": 2.8}, "PBEsol against r²SCAN": {"on_each_member's_sign": {"agree": 2, "disagree": 0}, "on_each_pair's_order": {"agree": 1, "disagree": 0}, "mean_difference": -0.03, "mean_absolute_difference_as_percent_of_the_mean_size": 5.7, "mean_absolute_difference_in_changes_between_members_as_percent_of_their_mean_size": 2.8}}}]}